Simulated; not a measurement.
{"step": "CNH* → CN* + H*", "face": "Mo(111)", "about": "Part of a network of reactions for the thermal atomic layer deposition of Mo on itself. The slab was cut from the crystal at rev-vdW-DF2's lattice (a = 3.149 Å), and is 9.7 Å thick, with its lowest 50% of atoms held. In rev-vdW-DF2 its surface energy is 8% above that of the lowest face that was tried, (110). In rev-vdW-DF2's tests of this slab with Cl, CO and an adatom, a finer k-mesh than the energies' moved an energy of adsorption by up to 0.03 eV (1.5%), a wider cell (where the site was the same) by 0.010 eV (0.6%), and more held layers by 0.06 eV (3.7%), where the percentages are of those energies' mean size.", "method": "Plane-wave PAW DFT in our DFT code. rev-vdW-DF2 made the structures and vibrations, from starts that learned potentials proposed, and r²SCAN+rVV10, optB88-vdW and RPBE are single points on those structures. optB88-vdW is close kin to rev-vdW-DF2, so their agreement shows little, and RPBE has no dispersion, so it binds large fragments too weakly. A star marks what is adsorbed. Each fragment is alone in its cell on a clean face, where a film that grows is crowded and rough. Energies are electronic, with no zero-point energy unless they say so. The slab is Mo84, with its lowest 42 atoms held, in a cell of 1.20 nm² by 25 Å, with a dipole correction. Its k-mesh is 2×2 shifted for structures and 3×3 shifted for energies, which are extrapolated from a Gaussian smearing of 0.2 eV. Each energy had a search for lower electronic states. rev-vdW-DF2's also tested for a magnet, and the other methods have spin only where it found one. Wavenumbers are with the slab held still, so by the reduced mass the stretch of a bond to one of its atoms is too low, by up to about half where that atom is much the lighter. Reactants and products are each at their lowest found, and apart, from runs that aren't among those timed here. Atoms count as bonded within 1.22 times the sum of their covalent radii plus 0.1 Å, and hollows of different stacking aren't told apart.", "search": "The learned potential PET-MAD began 18 scans and 40 guesses with the bonds half made, and refined the lowest, which it also tried at 24 other places. Another learned potential climbed from 32 copies of the lowest tops. DFT tried 3 of the lowest paths, and a lower one may exist. Moves between sites and conformers are taken to be faster than the step. One calculator jumped between all these structures, which is the likely cause of any warning on its trajectory's energy.", "known_errors": ["Against 15 barriers of small molecules on Ru, Rh, Ir and NiAl, derived from measurements (three are those of functionals that match molecular beams, one of them RPBE), the mean absolute error was 0.41 eV (46% of the mean size) in rev-vdW-DF2, 0.50 (55%) in r²SCAN+rVV10, 0.35 (39%) in optB88-vdW and 0.16 (18%) in RPBE. On average rev-vdW-DF2 put the 7 from the gas 0.56 eV (77%) too low, the 5 splittings on the surface 0.29 eV (31%) too low and the 3 recombinations 0.28 eV (22%) too high. In rev-vdW-DF2, 29 differences between them of over 0.2 eV (0.87 on average) were 58% off, and 86% had the right sign. So rev-vdW-DF2 missed our pass mark (0.2 eV and 25%, with differences under 50% off and 85% right in sign). RPBE met it. Trends between faces are barely tested. No measured case had a halogen, a precursor or a large ligand, or was on Mo or a silicide.", "A random 162 steps were searched again on PET-MAD alone, about three times as hard and from another seed. In rev-vdW-DF2 its top was over 0.1 eV lower (about 14% of a typical barrier) in 24, and that much higher in 11. Only 10 of the lower ones were converged saddles that lead to the products, and those were at most 0.5 eV lower.", "As a test of the program alone, VASP made r²SCAN+rVV10 single points on the same structures for 1099 steps of smaller fragments without spin. Its barriers differed from our DFT code's by a mean 0.004 eV (0.6% of their mean size), and by at most 0.03."], "outcome": "The top is a saddle that was converged on DFT's forces, with a negative curvature along its mode. DFT relaxations from its two sides gave the structures before and after it. Those could stop at 0.05 eV/Å, so either may be a shelf and no true minimum.", "top_above_the_reactants_eV": {"rev-vdW-DF2": 0.87, "r²SCAN+rVV10": 0.88, "optB88-vdW": 0.94, "RPBE": 0.96, "range": "0.09 eV, 10% of their mean size (0.07 eV without RPBE)"}, "reaction_energy_eV": {"rev-vdW-DF2": -0.64, "r²SCAN+rVV10": -0.74, "optB88-vdW": -0.62, "RPBE": -0.58, "range": "0.16 eV, 25% of their mean size (0.12 eV without RPBE)", "signs": "agree"}, "rates": {"about": "By transition-state theory, at kT/h over the highest in free energy of the top and the two sides, with no tunnelling, diffusion or count of equivalent paths. Where two fragments meet, a constant is per site, and is to be multiplied by both coverages. The adsorbate's atoms vibrate harmonically on a rigid slab, with imaginary modes and those under 50 cm⁻¹ raised to that, which understates the entropy of what is loosely bound.", "°C": [200, 300, 400], "forward": {"rev-vdW-DF2_zero_point_change_to_the_top_eV": -0.17, "rev-vdW-DF2_prefactor_over_the_top_at_300_°C_per_s": "7.4e+12", "log10_rate_constant_per_s": {"rev-vdW-DF2": [5.3, 6.7, 7.6], "r²SCAN+rVV10": [5.2, 6.6, 7.6], "optB88-vdW": [4.5, 6.0, 7.1], "RPBE": [4.3, 5.9, 7.0], "range": [1.0, 0.8, 0.6], "range_without_RPBE": [0.8, 0.7, 0.5]}}, "backward": {"rev-vdW-DF2_zero_point_change_to_the_top_eV": -0.03, "rev-vdW-DF2_prefactor_over_the_top_at_300_°C_per_s": "7.1e+12", "log10_rate_constant_per_s": {"rev-vdW-DF2": [-3.0, -0.2, 1.8], "r²SCAN+rVV10": [-4.1, -1.1, 1.0], "optB88-vdW": [-3.5, -0.6, 1.4], "RPBE": [-3.3, -0.5, 1.5], "range": [1.1, 0.9, 0.8], "range_without_RPBE": [1.1, 0.9, 0.8]}}}, "in_rev-vdW-DF2": {"apart": {"CNH*": "C to 4 Mo; N to 3 Mo", "CN*": "C to 4 Mo; N to 4 Mo", "H*": "H to 2 Mo"}, "along_the_path": {"before": {"eV_against_the_top_on_the_structures_mesh": -0.87, "parting_N2–H3_Å": 1.03, "bonded": "C to 4 Mo; N to 3 Mo"}, "top": {"eV_against_the_top_on_the_structures_mesh": 0.0, "parting_N2–H3_Å": 1.32, "bonded": "C to 4 Mo; N to 4 Mo; H to 1 Mo"}, "after": {"eV_against_the_top_on_the_structures_mesh": -1.55, "parting_N2–H3_Å": 2.72, "bonded": "C to 4 Mo; N to 4 Mo; H to 2 Mo"}}, "at_the_top": {"bonds_to_the_slab_Å": {"C1–Mo(s)": [2.18, 2.18, 2.19, 2.3], "N2–Mo(s)": [2.23, 2.31, 2.33, 2.39], "H3–Mo(s)": [1.89]}, "own_bonds_Å": {"C1–N2": 1.39, "N2–H3": 1.32}, "bader_charge_e": -1.56, "bader_charges_e": {"C1": -0.45, "N2": -1.15, "H3": 0.04}, "work_function_eV": {"clean": 4.27, "with_it": 4.31}, "d_band_centre_of_the_bonded_atoms_when_clean_eV": -0.16, "largest_move_of_a_slab_atom_Å": 0.14, "wavenumbers_cm-1": "1243i 259 311 360 394 460 723 1035 1438", "structure_Å": "C1 0.00 0.00 0.49; N2 1.34 0.36 0.60; H3 1.80 -0.77 1.12; Mo(s) 0.88 -0.19 -1.51; Mo(s) -1.80 0.39 -0.68; Mo(s) 0.01 2.26 0.02; Mo(s) -0.75 -2.00 0.05; Mo(s) 2.58 1.88 -0.67; Mo(s) 3.33 -0.66 0.01"}}, "run_times": ["a search for a fragment's poses with the learned potential PET-MAD (87 atoms): 133 s on 16 vCPUs (AMD EPYC).", "a search for a step's saddles with the learned potential PET-MAD (87 atoms): 477 s on 16 vCPUs (Intel Xeon).", "rev-vdW-DF2 search for a saddle and its ends in our DFT code, with the learned potential PET-MAD choosing the steps (87 atoms): 1,707 s on 16 vCPUs (Intel Xeon).", "rev-vdW-DF2 relaxation of a slab in our DFT code (84 atoms): 71 s on 16 vCPUs (Intel Xeon).", "rev-vdW-DF2 single point on a slab in our DFT code, with a search for lower electronic states, 3 runs (84 to 87 atoms): 55 to 929 s each on 16 vCPUs (AMD EPYC, Intel Xeon).", "r²SCAN+rVV10 single point on a slab in our DFT code, with a search for lower electronic states, 2 runs (84 to 87 atoms): 183 to 210 s each on 16 vCPUs (AMD EPYC).", "optB88-vdW single point on a slab in our DFT code, with a search for lower electronic states, 2 runs (84 to 87 atoms): 81 to 161 s each on 16 vCPUs (Intel Xeon).", "RPBE single point on a slab in our DFT code, with a search for lower electronic states, 2 runs (84 to 87 atoms): 87 to 168 s each on 16 vCPUs (AMD EPYC, Intel Xeon).", "searches for saddles and their ends with a learned potential, and not DFT (87 atoms): 8 s on one shared H100.", "rev-vdW-DF2 force constants of an adsorbate by finite differences in our DFT code (87 atoms): 1,003 s on 16 vCPUs (Intel Xeon)."]}